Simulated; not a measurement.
{"reaction": "[Ti(H₃SiO₄)(OH)₃(H₂O)₂] + H₄SiO₄ ⇌ [TiO(H₃SiO₄)₂(H₂O)₂] + 2 H₂O", "what": "Exchange of hydroxide, oxide or water for H₄SiO₄, to give Ti(IV) with 2 × silicate, at a net charge of 0", "ligand": {"name": "silicate", "as_a_neutral_molecule": "H₄SiO₄", "SMILES_without_its_movable_protons,_and_with_its_donors_numbered": "[O-:1][Si]([O-:2])([O-:3])[O-:4]"}, "about": "An equilibrium in water at 25 °C and infinite dilution, of the sort that decides what wet etches, cleans and polishes dissolve and keep in solution. A complex here has one central atom, and is given in its lowest form found, with whatever number of bound waters that has. Ions and ligands are crossed to fill series, so many of these species would really precipitate, polymerise or react further, or form too slowly to be seen, and none of that is considered.", "series": ["Exchange of hydroxide, oxide or water for H₄SiO₄, to give M(IV) with 2 × silicate, at a net charge of 0", "Exchange of hydroxide, oxide or water for L, with a charge of 0, to give Ti(IV) with 2 × L, at a net charge of 0", "Exchange of hydroxide, oxide or water for H₄SiO₄, to give Ti(IV) with n × silicate, at a net charge of 0", "Exchange of hydroxide, oxide or water for H₄SiO₄, to give Ti(IV) with 2 × silicate, at a net charge of q"], "method": {"solvent": "There are two models of the water, both inside a continuum. The fuller one gives each solute 12 explicit outer waters, beyond any that are bound to its centre. The other has no outer waters. The continuum has no hydrogen bonds, and hydrates small or highly charged ions too weakly, so without outer waters a reaction that neutralises charge is often too favourable by many powers of ten.", "structures": "The learned potential OrbMol-v2, with a cheap continuum and corrections from DFT, searched the number of bound waters, the donors, the protons' places, the shape and the conformation. The lowest forms were then relaxed in B3LYP-D4 by PySCF, in C-PCM water with SMD's radii, with def2-SVP on H to F, def2-TZVP on heavier atoms (less the main groups' f functions), and diffuse functions on N, chalcogens and halogens. They were ranked by their free energy in ωB97M-V, the main method, less 8 kJ/mol for each bound water, which is our estimate of its gain from outer waters. The lowest was given outer waters, as were any close second and any likely form with one or two more bound waters, which may last only among outer ones. The lowest of those was then taken, by that method and the potential's vibrations, or by DFT's own where those were in doubt. It's used in every method. The model with no outer waters uses the form from which that cluster was begun, which needn't be its own lowest. Except under its clusters, a species is described below as it is with no outer waters.", "outer_waters": "The learned potential searched about 250 arrangements of the outer waters on that form, and B3LYP-D4 relaxed the whole of the likeliest cluster in which the solute keeps its protons and ligands. Its vibrations are from one-sided differences of DFT's forces, less the potential's estimate of their anharmonic error. A solute X has the chemical potential of X(H₂O)₁₂, less that of (H₂O)₁₂ at a twelfth of the liquid's concentration. One minimum so stands for the liquid's many arrangements. Bound waters may come off as it relaxes, which leaves more than 12 outer ones, and those further ones are subtracted at water's own chemical potential. The solute's conformation isn't searched again among the waters, so it may keep an inner hydrogen bond that they would really open. A free ligand, or an ion with only water's ligands, usually has the mean of two or three independent searches. Any CCSD(T) value with outer waters is ωB97M-V's, plus what CCSD(T) changes in the reaction without them, in which each proton is for this counted as H₃O⁺ less H₂O. There is none if a species has another form among the waters.", "free_energies": "All methods share the terms for nuclear motion: a rigid rotor with B3LYP-D4's unscaled harmonic vibrations, from differences of its forces, with Grimme's free-rotor entropy for modes under about 100 cm⁻¹. Small imaginary wavenumbers, which waters' nearly free turns often give, count as real. The terms include the spin's multiplicity and the symmetry number, which for a complex and its clusters is that of its donors on the nearest ideal polyhedron, halved if it's chiral and its ligand isn't. A linear complex has the whole molecule's, if that is larger. Other forms, conformers and orbital degeneracy aren't counted. Solutes are at 1 mol/L, and water is the pure liquid.", "stand_ins": "So it searched again, with a closed-shell element standing in for the centre, for the outer waters of [Ti(H₃SiO₄)(OH)₃(H₂O)₂], and for the outer waters of [TiO(H₃SiO₄)₂(H₂O)₃]. DFT relaxed both results with the real element, and the second was taken if it was clearly lower or a new form.", "energies": "Final energies are single points by PySCF, in the def2-TZVPD basis with density fitting, in SMD's continuum of water at 25 °C, with SMD18's radii for Br and I and at least 2 Å for each metal. Elements past Kr have def2's scalar-relativistic core potentials, and there is no other relativity, no spin–orbit coupling and no counterpoise correction. The second continuum is C-PCM, with 1.2 times the van der Waals radii (1.32 Å for H, and at least 2.4 Å for metals) and no surface tensions. The values in a vacuum are on the same structures. There most ions with two or more negative charges don't bind their last electrons, which only the basis holds in.", "water": "With outer waters, a water molecule's chemical potential is the step from (H₂O)₁₂ to (H₂O)₁₃, by the means of about 16 searches of each. Without them, it's that of one molecule in the continuum, at 55.34 mol/L.", "properties": "Charges, spins and Wiberg's bond orders are of ωB97M-V's orbitals in SMD, in intrinsic atomic orbitals that are built on the free atoms' Hartree–Fock orbitals. The frontier levels are that calculation's too, where the lowest empty one is often a diffuse state, and the dipole is about the centre of mass.", "tests": "Of 464 species that were searched again with twice the starts, 13 came out over 14 kJ/mol lower with outer waters, which is 2.5 powers of ten in a constant, and 13 as much higher. The largest fall was 25 kJ/mol. Of 925 searches of outer waters on ions that had several, 1 ended over 25 kJ/mol above their middle one, or the lower of two. Such a stray is left out, but wouldn't be noticed in a complex with a ligand, which nearly always has only one. In 189 reactions with no outer waters, ωB97M-V/def2-QZVPPD was 2.9 kJ/mol from the main method on average (4.2% of their free energies' mean size). In 189 reactions with no outer waters, ωB97M-V by Psi4 was 0.9 kJ/mol from the main method on average (1.3% of their free energies' mean size).", "runs": "The runs below include those on rival forms, whose warnings needn't apply to the forms that are used."}, "results": [{"model": "with 12 outer waters", "equation": "[Ti(H₃SiO₄)(OH)₃(H₂O)₂] + H₄SiO₄ ⇌ [TiO(H₃SiO₄)₂(H₂O)₂] + 2 H₂O", "known_error": "We found too few measured constants of this sort to check it. As a rough guide, this is the check of our binding constants. Against 553 binding constants that were measured, or follow from measured constants, ωB97M-V's values with 12 outer waters were 2.5 powers of ten off on average (50% of their mean size), with a mean error of +1.8.", "scatter": "Independent searches of one solute's outer waters scatter by about 6 kJ/mol, which here is a standard deviation of about 1.5 in the value.", "log₁₀ K of exchange": {"ωB97M-V": 5.3, "PBE0-D3(BJ)": 6.8, "r²SCAN-D4": 4.3}, "agreement": "The 3 methods agree in sign, and span 2.5, or 47% of ωB97M-V's value. They share the structures and the model of the water, whose errors aren't in that spread."}, {"model": "with no outer waters", "equation": "[Ti(H₃SiO₄)(OH)₃(H₂O)₂] + H₄SiO₄ ⇌ [TiO(H₃SiO₄)₂(H₂O)₃] + H₂O", "known_error": "We found too few measured constants of this sort to check it. As a rough guide, this is the check of our binding constants. Against 553 binding constants that were measured, or follow from measured constants, ωB97M-V's values with no outer waters were 9.3 powers of ten off on average (185% of their mean size), with a mean error of +9.3.", "log₁₀ K of exchange": {"ωB97M-V": 0.6, "PBE0-D3(BJ)": 0.4, "r²SCAN-D4": -0.8, "LC-ωPBE-D3(BJ)": 1.9}, "agreement": "The 4 methods differ in sign, and span 2.7. They share the structures and the model of the water, whose errors aren't in that spread.", "in_another_continuum": {"ωB97M-V in C-PCM": -0.7}}], "free_energy's_parts_kJ_per_mol": {"ωB97M-V energy in a vacuum": 23.5, "ωB97M-V SMD solvation": -59.7, "B3LYP-D4 nuclear motion, with spin and symmetry": 32.9, "total with no outer waters": -3.2, "ωB97M-V change to the model with outer waters": -27.0, "total with 12 outer waters": -30.2}, "species": [{"species": "[Ti(H₃SiO₄)(OH)₃(H₂O)₂]", "spin": "singlet", "coordination_number": 6, "shape": "distorted octahedral", "opposite_each_other": ["H₂O and O of H₃SiO₄", "H₂O and OH", "OH and OH"], "bonds_to_the_centre": [{"donor": "O of H₃SiO₄", "B3LYP-D4_lengths_Å": [1.885], "ωB97M-V_bond_orders": [0.78]}, {"donor": "OH", "B3LYP-D4_lengths_Å": [1.837, 1.857, 1.906], "ωB97M-V_bond_orders": [0.98, 0.92, 0.76]}, {"donor": "H₂O", "B3LYP-D4_lengths_Å": [2.216, 2.355], "ωB97M-V_bond_orders": [0.27, 0.19]}], "ωB97M-V_charges_e": {"Ti": 1.48, "H₃SiO₄": -0.51, "OH, on average": -0.4, "H₂O, on average": 0.12}, "the_ligands'_movable_protons_are_on": {"O": 3}, "most_positive_proton": {"on": "O", "ωB97M-V_charge_e": 0.434, "B3LYP-D4_bond_length_Å": 0.971}, "ωB97M-V_levels_eV": {"highest filled": -10.84, "lowest empty": 0.536}, "ωB97M-V_dipole_D": 11.21, "ωB97M-V_SMD_solvation_energy_kJ_per_mol": -170.7, "B3LYP-D4_zero_point_energy_kJ_per_mol": 358.0, "symmetry_number": 1, "searched": {"relaxations by the learned potential": 660, "constitutions ranked by DFT": 81, "forms that DFT began to relax": 14}, "other_forms": [{"form": "[Ti(H₃SiO₄)(OH)₃(H₂O)]", "spin": "singlet", "shape": "trigonal bipyramidal", "donors": {"O of H₃SiO₄": 1, "H₂O": 1, "OH": 3}, "the_ligands'_movable_protons_are_on": {"O": 3}, "free_energy_above_it_with_no_outer_waters_kJ_per_mol": {"ωB97M-V": -7.0, "PBE0-D3(BJ)": -10.6, "r²SCAN-D4": -2.2, "LC-ωPBE-D3(BJ)": -12.1}}, {"form": "[Ti(H₃SiO₄)(OH)₃]", "spin": "singlet", "shape": "tetrahedral", "donors": {"O of H₃SiO₄": 1, "OH": 3}, "the_ligands'_movable_protons_are_on": {"O": 3}, "free_energy_above_it_with_no_outer_waters_kJ_per_mol": {"ωB97M-V": -5.8, "PBE0-D3(BJ)": -12.8, "r²SCAN-D4": 2.1, "LC-ωPBE-D3(BJ)": -15.9}}], "forms_compared_with_outer_waters": {"about": "Each is from its own search, and as DFT left it. Their free energies are by ωB97M-V and the learned potential's vibrations, and are unsure by about 10 kJ/mol. ", "forms": [{"form": "[Ti(H₃SiO₄)(OH)₃(H₂O)₂]", "spin": "singlet", "shape": "octahedral", "donors": {"O of H₃SiO₄": 1, "OH": 3, "H₂O": 2}, "the_ligands'_movable_protons_are_on": {"O": 3}, "free_energy_kJ_per_mol": 0}, {"form": "[Ti(H₃SiO₄)(OH)₃(H₂O)]", "spin": "singlet", "shape": "trigonal bipyramidal", "donors": {"O of H₃SiO₄": 1, "H₂O": 1, "OH": 3}, "the_ligands'_movable_protons_are_on": {"O": 3}, "free_energy_kJ_per_mol": 2}]}, "its_clusters_with_outer_waters": [{"hydrogen_bonds_given_to_the_outer_waters": 8, "hydrogen_bonds_taken_from_them": 6, "ωB97M-V_charge_on_them_e": 0.21, "B3LYP-D4_bonds_to_the_centre_Å": {"O of H₃SiO₄": [1.862], "OH": [1.85, 1.863, 1.879], "H₂O": [2.228, 2.605]}, "ωB97M-V_chemical_potential_less_that_with_no_outer_waters_kJ_per_mol": 2.5}]}, {"species": "H₄SiO₄", "spin": "singlet", "the_ligands'_movable_protons_are_on": {"O": 4}, "most_positive_proton": {"on": "O", "ωB97M-V_charge_e": 0.428, "B3LYP-D4_bond_length_Å": 0.969}, "ωB97M-V_most_negative_donor's_charge_e": -0.92, "ωB97M-V_levels_eV": {"highest filled": -11.719, "lowest empty": 0.585}, "ωB97M-V_dipole_D": 0.04, "ωB97M-V_SMD_solvation_energy_kJ_per_mol": -61.8, "B3LYP-D4_zero_point_energy_kJ_per_mol": 146.7, "symmetry_number": 2, "searched": {"relaxations by the learned potential": 176, "constitutions ranked by DFT": 1, "forms that DFT began to relax": 5}, "its_clusters_with_outer_waters": [{"hydrogen_bonds_given_to_the_outer_waters": 4, "hydrogen_bonds_taken_from_them": 5, "ωB97M-V_charge_on_them_e": 0.13, "ωB97M-V_chemical_potential_less_that_with_no_outer_waters_kJ_per_mol": 3.9}, {"hydrogen_bonds_given_to_the_outer_waters": 4, "hydrogen_bonds_taken_from_them": 5, "ωB97M-V_charge_on_them_e": 0.13, "ωB97M-V_chemical_potential_less_that_with_no_outer_waters_kJ_per_mol": 3.7}, {"hydrogen_bonds_given_to_the_outer_waters": 4, "hydrogen_bonds_taken_from_them": 5, "ωB97M-V_charge_on_them_e": 0.12, "ωB97M-V_chemical_potential_less_that_with_no_outer_waters_kJ_per_mol": 6.5}]}, {"species": "[TiO(H₃SiO₄)₂(H₂O)₃]", "spin": "singlet", "coordination_number": 6, "shape": "distorted octahedral", "opposite_each_other": ["H₂O and O", "H₂O and O of H₃SiO₄", "H₂O and O of H₃SiO₄"], "bonds_to_the_centre": [{"donor": "O of H₃SiO₄", "B3LYP-D4_lengths_Å": [1.905, 1.91], "ωB97M-V_bond_orders": [0.68, 0.69]}, {"donor": "O", "B3LYP-D4_lengths_Å": [1.651], "ωB97M-V_bond_orders": [1.89]}, {"donor": "H₂O", "B3LYP-D4_lengths_Å": [2.167, 2.212, 2.65], "ωB97M-V_bond_orders": [0.3, 0.27, 0.1]}], "ωB97M-V_charges_e": {"Ti": 1.39, "H₃SiO₄, on average": -0.53, "H₂O, on average": 0.13, "O": -0.7}, "the_ligands'_movable_protons_are_on": {"O": 6}, "most_positive_proton": {"on": "O", "ωB97M-V_charge_e": 0.442, "B3LYP-D4_bond_length_Å": 0.971}, "ωB97M-V_levels_eV": {"highest filled": -10.625, "lowest empty": 0.425}, "ωB97M-V_dipole_D": 16.41, "ωB97M-V_SMD_solvation_energy_kJ_per_mol": -261.4, "B3LYP-D4_zero_point_energy_kJ_per_mol": 456.3, "symmetry_number": 1, "searched": {"relaxations by the learned potential": 308, "constitutions ranked by DFT": 32, "forms that DFT began to relax": 9}, "other_forms": [{"form": "[Ti(H₃SiO₄)₂(OH)₂(H₂O)]", "spin": "singlet", "shape": "trigonal bipyramidal", "donors": {"O of H₃SiO₄": 2, "H₂O": 1, "OH": 2}, "the_ligands'_movable_protons_are_on": {"O": 6}, "free_energy_above_it_with_no_outer_waters_kJ_per_mol": {"ωB97M-V": -13.0, "PBE0-D3(BJ)": -20.1, "r²SCAN-D4": -17.3, "LC-ωPBE-D3(BJ)": -13.1}}, {"form": "[Ti(H₃SiO₄)₂(OH)₂]", "spin": "singlet", "shape": "tetrahedral", "donors": {"O of H₃SiO₄": 2, "OH": 2}, "the_ligands'_movable_protons_are_on": {"O": 6}, "free_energy_above_it_with_no_outer_waters_kJ_per_mol": {"ωB97M-V": -16.0, "PBE0-D3(BJ)": -27.8, "r²SCAN-D4": -17.9, "LC-ωPBE-D3(BJ)": -21.7}}], "B3LYP-D4_harmonic_wavenumbers_cm⁻¹": "38 43 53 69 78 100 103 116 122 134 146 161 170 185 189 194 208 214 230 234 255 264 281 289 292 299 315 328 359 367 372 386 388 399 414 420 425 453 488 507 586 599 605 626 766 775 790 801 809 854 861 883 896 900 916 930 988 1048 1052 1095 1544 1573 1596 3424 3510 3619 3721 3748 3793 3794 3811 3812 3819 3822 3823", "B3LYP-D4_atoms_Å": "Ti 0.000 0.000 0.000; O -1.055 -0.542 -1.498; Si -2.101 -0.026 -2.595; O -1.935 1.584 -2.918; O -1.851 -0.835 -3.995; O -3.613 -0.297 -1.970; O -1.253 1.253 0.698; Si -2.698 1.941 0.679; O -3.943 0.883 0.550; O -2.692 2.959 -0.639; O -3.063 2.758 2.053; O 1.474 1.228 1.101; O -0.024 -1.300 1.017; O 1.796 -0.566 -1.072; O 0.685 1.885 -1.732; H -4.385 -0.071 -2.513; H -3.960 0.372 -0.289; H -2.417 3.391 2.400; H -2.265 2.189 -2.211; H -2.337 -0.570 -4.790; H -3.479 3.506 -0.782; H 0.795 2.745 -1.298; H 2.119 0.167 -1.625; H -0.110 1.982 -2.291; H 2.560 -0.907 -0.578; H 1.148 2.116 1.323; H 2.350 1.358 0.703", "forms_compared_with_outer_waters": {"about": "Each is from its own search, and as DFT left it. Their free energies are by ωB97M-V and the learned potential's vibrations, and are unsure by about 10 kJ/mol. ", "forms": [{"form": "[TiO(H₃SiO₄)₂(H₂O)₂]", "spin": "singlet", "shape": "square pyramidal", "donors": {"O of H₃SiO₄": 2, "H₂O": 2, "O": 1}, "the_ligands'_movable_protons_are_on": {"O": 6}, "free_energy_kJ_per_mol": 0}, {"form": "[Ti(H₃SiO₄)₂(OH)₂(H₂O)]", "spin": "singlet", "shape": "trigonal bipyramidal", "donors": {"O of H₃SiO₄": 2, "H₂O": 1, "OH": 2}, "the_ligands'_movable_protons_are_on": {"O": 6}, "free_energy_kJ_per_mol": 9}]}, "its_clusters_with_outer_waters": [{"its_form_in_this_cluster": {"form": "[TiO(H₃SiO₄)₂(H₂O)₂]", "spin": "singlet", "shape": "square pyramidal", "donors": {"O of H₃SiO₄": 2, "H₂O": 2, "O": 1}, "the_ligands'_movable_protons_are_on": {"O": 6}}, "hydrogen_bonds_given_to_the_outer_waters": 8, "hydrogen_bonds_taken_from_them": 7, "ωB97M-V_charge_on_them_e": 0.3, "B3LYP-D4_bonds_to_the_centre_Å": {"O of H₃SiO₄": [1.873, 1.884], "O": [1.687], "H₂O": [2.099, 2.114]}, "ωB97M-V_chemical_potential_less_that_with_no_outer_waters_kJ_per_mol": -28.8}], "the_first_cluster's_B3LYP-D4_atoms_Å": "Ti 0.000 0.000 0.000; O -1.343 -0.820 -1.037; Si -2.599 -0.808 -2.028; O -3.365 0.657 -2.074; O -2.078 -1.078 -3.558; O -3.638 -1.972 -1.506; O -1.165 1.169 0.885; Si -2.668 1.490 1.376; O -3.474 0.130 1.782; O -3.571 2.163 0.170; O -2.611 2.582 2.606; O 1.365 1.586 0.161; O 0.465 -1.141 1.153; O 1.284 -0.423 -1.625; O -1.488 2.637 -2.948; H -4.490 -2.064 -1.956; H -2.944 -0.699 1.924; H -1.865 2.433 3.245; H -3.551 1.148 -1.232; H -2.696 -0.930 -4.328; H -3.204 3.000 -0.221; H -1.578 3.290 -2.222; H 0.955 -0.030 -2.493; H -2.181 1.978 -2.741; H 2.230 -0.177 -1.507; H 1.292 2.228 0.923; H 2.315 1.379 -0.006; O 3.317 -0.286 3.966; H 3.707 -0.901 4.605; H 3.382 -0.746 3.095; O -1.211 4.880 1.564; H -0.325 4.470 1.682; H -1.807 4.246 2.014; O 0.197 0.579 -3.802; H -0.554 -0.051 -3.878; H -0.235 1.410 -3.497; O 0.537 -0.341 3.833; H 0.462 -0.607 2.888; H 1.509 -0.311 3.990; O -4.843 1.534 -4.238; H -4.349 1.290 -3.421; H -4.474 2.391 -4.503; O -2.276 4.327 -0.852; H -2.801 5.084 -1.153; H -1.811 4.629 -0.026; O -3.762 -0.596 -5.576; H -3.292 -0.318 -6.377; H -4.188 0.226 -5.223; O 3.662 0.366 -0.532; H 3.687 -0.319 0.182; H 4.579 0.587 -0.753; O 1.075 3.353 2.124; H 0.630 2.940 2.909; H 1.895 3.748 2.458; O 3.170 -1.426 1.457; H 2.185 -1.411 1.335; H 3.435 -2.352 1.351; O -1.993 -2.115 2.110; H -1.889 -2.347 3.045; H -1.090 -1.867 1.807; O -0.376 2.145 4.067; H -0.055 1.196 4.024; H -0.304 2.417 4.994"}], "run_times": ["a search by a learned potential (OrbMol-v2, with a cheap continuum), with single points by B3LYP-D4 in C-PCM water in PySCF (24 atoms): 354 s on 16 vCPUs (AMD EPYC).", "relaxation of the likeliest forms by B3LYP-D4 in C-PCM water, in PySCF, 2 runs (21 atoms): 477 to 799 s each on 8 vCPUs (AMD EPYC).", "a search by a learned potential (OrbMol-v2, with a cheap continuum), with single points and forces by B3LYP-D4 in C-PCM water in PySCF, 3 runs (24 to 30 atoms): 384 to 1,229 s each on 16 vCPUs (AMD EPYC, Intel Xeon).", "a search by a learned potential (OrbMol-v2, with a cheap continuum), with single points by B3LYP-D4 in C-PCM water in PySCF, 2 runs (3 to 9 atoms): 18 to 60 s each on 8 vCPUs (AMD EPYC).", "relaxation of the likeliest forms by B3LYP-D4 in C-PCM water, in PySCF, 2 runs (3 to 9 atoms): 17 to 154 s each on 4 vCPUs (AMD EPYC).", "vibrations by B3LYP-D4 in C-PCM water, in PySCF, 2 runs (3 to 9 atoms): 5 to 172 s each on 4 vCPUs (AMD EPYC).", "def2-TZVPD single points in PySCF, in four functionals in SMD water, and in ωB97M-V also in C-PCM and a vacuum, 14 runs (3 to 21 atoms): 11 to 987 s each on 4 vCPUs (AMD EPYC, Intel Xeon).", "vibrations by B3LYP-D4 in C-PCM water, in PySCF, 6 runs (15 to 27 atoms): 276 to 1,676 s each on 16 vCPUs (AMD EPYC).", "a search for forms with more bound waters by a learned potential (OrbMol-v2, with a cheap continuum), with single points by B3LYP-D4 in C-PCM water in PySCF, 2 runs (24 to 30 atoms): 118 to 146 s each on 8 vCPUs (AMD EPYC).", "a search of outer waters by a learned potential (OrbMol-v2, with a cheap continuum), 7 runs (45 to 63 atoms): 705 to 1,252 s each on 32 vCPUs (AMD EPYC, Intel Xeon).", "relaxation with outer waters by B3LYP-D4 in C-PCM water, in PySCF, 7 runs (45 to 57 atoms): 342 to 1,770 s each on 16 vCPUs (AMD EPYC, Intel Xeon).", "a search of outer waters by a learned potential (OrbMol-v2, with a cheap continuum), with a closed-shell stand-in for the centre, 4 runs (54 to 63 atoms): 1,150 to 1,979 s each on 32 vCPUs (AMD EPYC).", "def2-TZVPD single points in PySCF, in three functionals in SMD water, 4 runs (54 to 63 atoms): 907 to 1,268 s each on 32 vCPUs (AMD EPYC, Intel Xeon).", "vibrations with outer waters by B3LYP-D4 in C-PCM water, in PySCF, 10 runs (45 to 63 atoms): 1,294 to 4,092 s each on 32 vCPUs (AMD EPYC, Intel Xeon).", "def2-TZVPD single points in PySCF, in three functionals in SMD water, 3 runs (45 atoms): 561 to 586 s each on 16 vCPUs (AMD EPYC, Intel Xeon).", "relaxation of the likeliest forms by B3LYP-D4 in C-PCM water, in PySCF (27 atoms): 869 s on 16 vCPUs (AMD EPYC).", "def2-TZVPD single points in PySCF, in four functionals in SMD water, and in ωB97M-V also in C-PCM and a vacuum, 3 runs (24 to 27 atoms): 825 to 867 s each on 8 vCPUs (AMD EPYC, Intel Xeon).", "relaxation with outer waters by B3LYP-D4 in C-PCM water, in PySCF, 4 runs (60 to 63 atoms): 1,089 to 1,794 s each on 32 vCPUs (AMD EPYC, Intel Xeon)."]}